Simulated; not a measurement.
{"formula": "Rh2SiSb", "space_group": "Pmc2_1", "property": "relaxed structure and formation energy", "method": {"name": "r²SCAN", "program": "dft", "known_error": "On compounds other than oxides and halides in our tests, it missed measured formation enthalpies by 0.06 eV per atom and volumes by 1.6% on average. Its competing phases and elements may have used any of our builds. Put on one zero, their energies agreed within 0.13 meV per atom in nine of ten, but about one magnetic run in fifty ended in another state."}, "notes": ["A learned potential took the relaxation's first steps, and DFT finished it. No distortion of lower symmetry was looked for, except any that an order of spins or orbitals brings, so the crystal may be unstable against one.", "The values with spin–orbit coupling rest on a further run, with no atom moved. All the others leave it out.", "The hull is built from a list of measured and predicted phases of these elements, in the same method. Most of those were relaxed by a learned potential and then loosely by DFT, which in a few left the potential's cell as it was.", "In our tests the cohesive energies of 22 transition metals missed by 0.4 eV per atom on average, and a compound carries its elements' errors in proportion.", "The states at the Fermi level are averaged over about 0.1 eV.", "A label such as Rh1 counts that element's sites, in the structure's order.", "The formation energy is relative to fcc Rh, diamond Si and rhombohedral Sb.", "Our list of phases has no other structure of this formula, so none was compared."], "structure": {"cell": {"a": 3.632, "b": 6.45, "c": 5.641}, "sites": [["Rh", "2a", 0, 0.0859, 0], ["Rh", "2b", 0.5, 0.4691, 0.0283], ["Si", "2a", 0, 0.3574, 0.7327], ["Sb", "2b", 0.5, 0.1627, 0.3362]], "relaxed_in": "r²SCAN", "before_relaxation": {"source": "a calculated one from the Open Quantum Materials Database", "space_group": "Pmc2_1", "cell": {"a": 3.646, "b": 6.503, "c": 5.684}, "sites": [["Rh", "2a", 0, 0.0851, 0], ["Rh", "2b", 0.5, 0.4673, 0.0252], ["Si", "2a", 0, 0.3568, 0.7303], ["Sb", "2b", 0.5, 0.1632, 0.3363]]}}, "values": {"formation_energy_eV_per_atom": -0.629, "energy_above_hull_meV_per_atom": 96, "cohesive_energy_eV_per_atom": 5.15, "band_gap_eV": 0.0, "states_at_fermi_level_per_eV_per_atom": 0.15, "unenhanced_sommerfeld_coefficient_mJ_per_K2_per_mol_of_atoms": 0.36, "density_g_per_cm3": 8.94, "volume_Å3_per_atom": 16.52, "magnetic_order": "none", "formation_energy_with_spin_orbit_eV_per_atom": -0.623, "band_gap_with_spin_orbit_eV": 0.0, "states_at_fermi_level_with_spin_orbit_per_eV_per_atom": 0.15, "dimensions_of_bonding": 3, "is_polar": true, "nearest_neighbours_Å": {"Rh–Si": 2.31, "Rh–Sb": 2.59}, "neighbours": {"Rh1": "1 Si at 2.31 Å, 4 Sb (2 at 2.59 and 2 at 2.67 Å) and 4 Rh (2 at 3.03 and 2 at 3.07 Å)", "Rh2": "4 Si (2 at 2.42 and 2 at 2.57 Å), 2 Sb at 2.61 and 2.63 Å and 4 Rh (2 at 2.85 and 2 at 3.07 Å)", "Si": "5 Rh (1 at 2.31, 2 at 2.42 and 2 at 2.57 Å) and 2 Sb at 3.14 Å", "Sb": "6 Rh at 2.59 to 2.67 Å and 2 Si at 3.14 Å"}, "shortest_distances_of_other_pairs_Å": {"Si–Si": 3.37, "Sb–Sb": 3.52}, "lowest_mixture_of_other_formulas": [{"formula": "Rh3Si2", "space_group": "P-3m1", "share_of_atoms": 0.625, "formation_energy_eV_per_atom": -0.858, "structure_is_from": "the Materials Project"}, {"formula": "RhSb2", "space_group": "P2_1/c", "share_of_atoms": 0.375, "formation_energy_eV_per_atom": -0.505, "structure_is_from": "the Materials Project"}], "energy_above_that_mixture_meV_per_atom": 96}, "notes_on_the_results": {"notes": ["No lower state came from starting with parallel spins."]}, "run_times": {"relaxation_and_ground_state": ["The learned potential PET-MAD, first guess at the structure, which DFT may not use (8 atoms): 18 s on 4 vCPUs (Intel Xeon).", "r²SCAN single point, 5 runs (8 atoms): from 11 s (240 k-points, spin-polarised, light settings) to 25 s (672 k-points) on 4 vCPUs, summing to 71 s.", "r²SCAN relaxation (8 atoms, 280 k-points, 6 steps): 19 s on 16 vCPUs (Intel Xeon).", "r²SCAN single point with band energies (8 atoms, 320 k-points, bands at 290 k-points): 17 s on 16 vCPUs (Intel Xeon).", "r²SCAN single point with density of states (8 atoms, 160 k-points, 1,280-point k-mesh for the density of states): 18 s on 4 vCPUs (Intel Xeon).", "r²SCAN+SOC single point with density of states (8 atoms, 160 k-points, 1,280-point k-mesh for the density of states): 37 s on 16 vCPUs (Intel Xeon).", "Together these used 27 vCPU-minutes."]}}